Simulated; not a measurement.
{"fragment": "H", "formula": "H", "covered_by": "Al*, 8 in the cell, or 7.4 a nm²", "face": "RuAl(100)", "about": "Part of a network of reactions for the thermal atomic layer deposition of RuAl on itself. The slab was cut from the crystal at rev-vdW-DF2's lattice (a = 2.993 Å), and is 8.8 Å thick, with its lowest 57% of atoms held and Al outermost. In rev-vdW-DF2 it had the lowest surface energy of 8 endings of 5 low-index faces that aren't polar, each in its smallest cell, at chemical potentials midway between those of the film's equilibria with its two neighbouring solids. In rev-vdW-DF2's tests of this slab with Cl, CO and an adatom, a finer k-mesh than the energies' moved an energy of adsorption by up to 0.02 eV (0.9%), a wider cell (where the site was the same) by 0.02 eV (0.9%), and more held layers by 0.02 eV (1.2%), where the percentages are of those energies' mean size.", "method": "Plane-wave PAW DFT in our DFT code. rev-vdW-DF2 made the structures and vibrations, from starts that learned potentials proposed, and r²SCAN+rVV10, optB88-vdW and RPBE are single points on those structures. optB88-vdW is close kin to rev-vdW-DF2, so their agreement shows little. RPBE has no dispersion, so it binds large fragments too weakly, to the slab and to each other. A star marks what is adsorbed. Energies are electronic, with no zero-point energy unless they say so. PET-MAD ran with D3 dispersion. The slab is Al48Ru36, with its lowest 48 atoms held, in a cell of 1.07 nm² by 25 Å, with a dipole correction. Its k-mesh is 2×2 shifted for structures and 3×3 for energies, which are extrapolated from a Gaussian smearing of 0.2 eV. Each energy had a search for lower electronic states. rev-vdW-DF2's also tested for a magnet, and the other methods have spin only where it found one. In a bond or a structure the slab's atoms are marked (s) and the layer's (l), and z is from the slab's highest atom under the layer alone. Atoms count as bonded within 1.22 times the sum of their covalent radii plus 0.1 Å, and hollows of different stacking aren't told apart. Wavenumbers are with the slab held still, so by the reduced mass the stretch of a bond to one of its atoms is too low, by up to about half where that atom is much the lighter. The layer is held still too, so the stretch of a heavy atom's bond to one of its light atoms can be several times too low. The layer serves as the surface. Its atoms stay near their places in the lowest arrangement found in which all touch the slab, and none of the slab's moves by over about 1.8 Å. Each energy is taken against that layer alone. Whatever the equation names is added to the whole layer. Whether such a layer would form, or last at a process's temperature, isn't tested here.", "the_layer_alone_in_rev-vdW-DF2": {"copies_by_their_bonds": {"Al to 4 Al": 4, "Al to 4 Al and 1 Ru": 4}, "contacts_of_bonding_length_between_copies": {"Al–Al": 12}}, "known_errors": ["Against 9 binding energies of H, O and small molecules on Ru, Rh and Ir, derived from measurements, the mean absolute error was 0.33 eV (29% of the mean size) in rev-vdW-DF2, 0.49 (43%) in r²SCAN+rVV10, 0.33 (29%) in optB88-vdW and 0.29 (25%) in RPBE. In rev-vdW-DF2, all of them were too strong. RPBE's error is mostly that of NH₃ and two alkanes, which it binds too weakly or not at all. In rev-vdW-DF2, 7 differences between them of over 0.2 eV (0.61 on average) were 25% off, and 100% had the right sign. So rev-vdW-DF2 missed our pass mark (0.2 eV and 25%, with differences under 50% off and 85% right in sign). Trends between faces are barely tested. No measured case had a halogen, a precursor or a large ligand, or was on Mo or a compound.", "That check is of clean faces. Among spectators only two values were checked, water's binding among O on Ru and CO's barrier to burning among O on Rh (with 0.44 of a layer, against the measured 0.5), and the mean absolute error was 0.18 eV (20% of the mean size) in rev-vdW-DF2, 0.33 (37%) in r²SCAN+rVV10, 0.18 (21%) in optB88-vdW and 0.27 (30%) in RPBE. These are too few for a pass.", "A lower arrangement may exist. A fragment that is no step's reactant has seldom had such a start.", "Of 161 random states and tops on covered faces, a search twice as long from another seed found one lower by over 0.1 eV for 29 (18%), by 1.12 eV at most, and only a higher one for 25. It found one for 1 of the 2 that had none.", "In 14 random cases with no spin in the narrower cells, VASP's r²SCAN+rVV10 gave the saddles' heights over their two ends within 0.008 eV of this program's on average (1.0% of their mean size), and 0.04 eV at worst."], "search": "The learned potential PET-MAD relaxed 32 starts. Another learned potential relaxed the lowest again, with more starts. DFT relaxed 5 of the proposed structures.", "reaction": "0.5 H2(g) → H*", "its_energy_eV": {"covered": {"rev-vdW-DF2": 0.01, "r²SCAN+rVV10": 0.01, "optB88-vdW": -0.01, "RPBE": 0.17, "range": "0.18 eV, of values near zero (0.02 eV without RPBE)", "signs": "too near zero to tell"}, "clean": {"rev-vdW-DF2": -0.19, "r²SCAN+rVV10": -0.1, "optB88-vdW": -0.25, "RPBE": -0.16}}, "rise_from_the_clean_face_eV": {"rev-vdW-DF2": 0.2, "r²SCAN+rVV10": 0.11, "optB88-vdW": 0.24, "RPBE": 0.34, "range": "0.23 eV, 103% of their mean size (0.13 eV without RPBE)", "signs": "agree"}, "in_rev-vdW-DF2": {"bonded": "H to 2 Al", "bonded_on_the_clean_face": "H to 1 Al", "bonds_to_the_slab_Å": {"H1–Al(l)": [1.82], "H1–Al(s)": [1.84]}, "bader_charge_e": -0.85, "work_function_eV": {"the_layer_alone": 4.17, "with_it": 4.12}, "wavenumbers_cm-1": "435 791 1081", "structure_Å": "H1 0.00 0.00 1.82; Al(s) 0.51 0.06 0.06; Al(l) -1.78 -0.35 1.62"}, "run_times": ["a search for a fragment's layers with the learned potential PET-MAD (108 atoms): 731 s on 16 vCPUs (AMD EPYC).", "anneals by molecular dynamics, and relaxations with a learned potential, and not DFT (92 atoms): 118 s on one shared H100.", "relaxations with a learned potential, and not DFT, 2 runs (92 to 93 atoms): 1 to 5 s each on one shared H100.", "rev-vdW-DF2 relaxation of a slab in our DFT code, 10 runs (92 to 93 atoms): 37 to 204 s each on 16 vCPUs (AMD EPYC, Intel Xeon).", "rev-vdW-DF2 single point on a slab in our DFT code, with a search for lower electronic states, 3 runs (92 to 93 atoms): 49 to 1,381 s each on 16 vCPUs (AMD EPYC, Intel Xeon).", "a search for a fragment's poses with the learned potential PET-MAD (93 atoms): 67 s on 16 vCPUs (AMD EPYC).", "r²SCAN+rVV10 single point on a slab in our DFT code, with a search for lower electronic states, 2 runs (92 to 93 atoms): 125 to 308 s each on 16 vCPUs (AMD EPYC, Intel Xeon).", "optB88-vdW single point on a slab in our DFT code, with a search for lower electronic states, 2 runs (92 to 93 atoms): 44 s each on 16 vCPUs (AMD EPYC, Intel Xeon).", "RPBE single point on a slab in our DFT code, with a search for lower electronic states, 2 runs (92 to 93 atoms): 28 to 54 s each on 16 vCPUs (AMD EPYC, Intel Xeon).", "rev-vdW-DF2 force constants of an adsorbate by finite differences in our DFT code (93 atoms): 195 s on 16 vCPUs (Intel Xeon)."]}